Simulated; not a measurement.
{"formula": "K2PuCl6", "space_group": "P-1", "property": "magnetic ground state among collinear orders", "method": {"name": "r²SCAN+rVV10", "program": "dft", "known_error": "On compounds of Ce, Yb and the actinides in our tests, it told rightly whether a magnet has a net moment or is an antiferromagnet in 29 of 41, and gave moments to 30 of 43 that have no magnetic order."}, "notes": ["The moments are spins alone, and a site's is that within a sphere whose radius is about 0.4 of its atom's shortest bond.", "The values with spin–orbit coupling rest on a further run, with no atom moved and the spins started along c. All the others leave it out.", "The crystal's structure is within 0.1 Å of space group C2/m.", "A real form can lie above another if it is made at high pressure or temperature. DFT can also misrank two forms, as r²SCAN puts rutile above anatase, and hcp Co above bcc.", "A partly filled 5f shell has several states in r²SCAN, and a calculation can end in one that is up to 0.1 eV per atom above the lowest, with another gap and another ranking of the magnetic orders. An order of the 5f electrons can distort a crystal far more here than it really does: in our tests it strained a cubic one by 3.5%.", "The moments on plutonium are the spins alone, without the orbital moment, which opposes the spin and is usually as large or larger. The real moments on plutonium, and their order, may be quite different, or they may vanish.", "r²SCAN puts the filled 5f levels of plutonium too high and the empty ones too low, so the real gap may be much wider than r²SCAN's, as it was by 1.5 to 2 eV in our tests of three dioxides."], "caution": "Some of these results are doubtful; see the notes after them.", "values": {"magnetic_order": "ferromagnetic", "kind_of_order_is_decided_in_this_method": false, "net_moment_μB_per_formula_unit": 4.0, "magnetisation_T": 0.18, "site_moments_μB": {"Pu": 3.85}, "with_spin_orbit": {"sizes_of_spin_moments_μB": {"Pu": 3.66}, "net_spin_moment_μB_per_formula_unit": 3.85}, "without_it_on_the_same_k_points": {"sizes_of_spin_moments_μB": {"Pu": 3.85}, "net_spin_moment_μB_per_formula_unit": 4.0}, "list_of_orders_from_another_structure_or_filling": [{"order": "spins opposed in none of the Pu–Pu pairs at 7.08 Å and half at 7.17 Å", "energy_meV_per_magnetic_atom": -0.6}, {"order": "parallel spins", "energy_meV_per_magnetic_atom": 0}, {"order": "spins opposed in all of the Pu–Pu pairs at 7.08 Å and none at 7.17 Å", "energy_meV_per_magnetic_atom": 0.0}, {"order": "spins opposed in all of the Pu–Pu pairs at 7.08 Å and all at 7.17 Å", "energy_meV_per_magnetic_atom": 0.5}]}, "structure": {"cell": {"a": 7.044, "b": 7.065, "c": 7.301, "alpha": 90.16, "beta": 118.62, "gamma": 119.75}, "sites": [["K", "2i", 0.487, 0.2503, 0.7214], ["Pu", "1a", 0, 0, 0], ["Cl", "2i", 0.0047, 0.802, 0.7042], ["Cl", "2i", 0.0826, 0.337, 0.8374], ["Cl", "2i", 0.4979, 0.2024, 0.2909]], "relaxed_in": "r²SCAN+rVV10", "starting_structure": "a measured one from the Crystallography Open Database"}, "ground_state": {"method": "r²SCAN+rVV10", "program": "dft", "energy_above_hull_meV_per_atom": 9}, "notes_on_the_results": {"notes": ["By their coarse meshes of k-points, the list's energies can be several meV off.", "The runs in the list of orders had another structure, spin state or filling of the orbitals than the ground state, so their energies don't measure the coupling of its spins.", "Its volume ends 6% smaller than in the measured structure from which it began, which is beyond the usual error.", "The crystal's relaxation began in space group C2/m with 9 atoms in the primitive cell, and didn't keep that symmetry.", "The crystal lies 9 meV per atom above another structure of this formula, one from Alexandria in space group P2_1/c.", "The magnetic order is undecided, since the lowest states are too close to rank with confidence. One of them has opposed spins and no net moment, and the values are for another. The spins lie 7.1 Å or more apart and hardly couple, so they would be paramagnetic at all but the lowest temperatures.", "This is the lowest state found from 11 collinear starts. The list's distances and energies, per Pu, are from rougher runs with fewer k-points, on one structure from earlier in the search, far from the final one. With the two compared states relaxed and with the full k-points, the best other state lies within 0.1 meV per Pu of it. The gap depends on the order: in r²SCAN+rVV10 and on the same k-points, another state, with opposed spins and no net moment, has a gap that is 0.06 eV wider. The list leaves out further states, from +1.0 up.", "Parallel spins gain 49 meV per Pu by a distortion that changes the crystal's symmetry, to which an opposed order led, and the comparison allows for that. Much of that gain may come from another filling of the f orbitals, and not from the atoms' moves."]}}